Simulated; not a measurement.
{"formula": "GdFe3(BO3)4", "space_group": "R32", "property": "relaxed structure and ground state", "method": {"name": "rVV10", "program": "VASP 6.6.1", "in_general": "The crystal is relaxed with density functional theory in VASP, a plane-wave PAW code, using rVV10, a nonlocal van der Waals functional, with spin. DFT starts from a learned potential's guess (PET-MAD or PET-OMat) where that lies near the starting structure, and from the starting structure too where the guess goes far. A few collinear magnetic orders are tried wherever a moment survives, and the relaxation keeps the starting symmetry unless such an order lowers it. All this is at 0 K, for perfectly ordered crystals, without zero-point energy, spin–orbit coupling or a Hubbard U. VASP gives the energies, forces and stresses, and our own optimiser moves the atoms and the cell, with the stress corrected for the finite cutoff.", "caveats": ["This functional's exchange is a GGA's, which makes a magnetic insulator's gap far too narrow, or closes it. In our test rev-vdW-DF2 gave NiCl₂ 1.0 eV, where HSE06 gave 4.2."]}, "notes": ["This functional's exchange is a GGA's, which makes a magnetic insulator's gap far too narrow, or closes it. In our test rev-vdW-DF2 gave NiCl₂ 1.0 eV, where HSE06 gave 4.2."], "structure": {"cell": {"a": 9.665, "c": 7.67}, "sites": [["Gd", "3a", 0, 0, 0], ["Fe", "9d", 0.5478, 0, 0], ["B", "3b", 0, 0, 0.5], ["B", "9e", 0.4497, 0, 0.5], ["O", "9e", 0.5929, 0, 0.5], ["O", "9e", 0.8565, 0, 0.5], ["O", "18f", 0.0228, 0.2105, 0.1824]], "relaxed_in": "rVV10", "starting_structure": "a measured one from the Crystallography Open Database", "before_relaxation": {"space_group": "R32", "cell": {"a": 9.52, "c": 7.544}, "sites": [["Gd", "3a", 0, 0, 0], ["Fe", "9d", 0.5499, 0, 0], ["B", "3b", 0, 0, 0.5], ["B", "9e", 0.4474, 0, 0.5], ["O", "9e", 0.5913, 0, 0.5], ["O", "9e", 0.8558, 0, 0.5], ["O", "18f", 0.0254, 0.2125, 0.1824]]}}, "values": {"volume_Å3_per_atom": 10.34, "density_g_per_cm3": 4.5, "formation_energy_eV_per_atom": -2.247, "band_gap_eV": 0.93, "least_direct_gap_eV": 0.96, "magnetic_order": "antiferromagnetic", "net_spin_moment_μB_per_formula_unit": 0.0, "largest_atomic_spin_moment_μB": 6.81}, "measured": ["Measured at 297 K: a = 9.520 Å and c = 7.544 Å (Klimin et al., Acta Crystallographica B, 2005; COD 2100206). The relaxed volume is 4.8% larger. In the measured cell, the relaxed fractional coordinates put every atom within 0.03 Å of its measured place."], "notes_on_the_results": {"notes": ["Relaxed GdFe₃(BO₃)₄: space group R32, 20 atoms in the primitive cell, 10.34 Å³ per atom, 4.50 g/cm³", "Neighbours: Gd has 6 O at 2.39 Å [distorted GdO₆ trigonal prism; 6 more O at 3.20 Å]. Fe has 6 O (2 at 2.00, 2 at 2.05 and 2 at 2.07 Å) [FeO₆ octahedron, angles 76 to 102°]. B1 and B2 have 3 O at 1.38 to 1.39 Å. O1 and O2 have 1 B at 1.38 to 1.39 Å and 2 Fe at 2.05 to 2.07 Å. O3 has 1 B at 1.38 Å, 1 Fe at 2.00 Å (B–O–Fe 131°) and 1 Gd at 2.39 Å. The shortest Fe–Fe distance is 3.24 Å and Gd–Fe 3.81 Å.", "Formation energy: −2.247 eV per atom, from hcp Gd (space group P6_3/mmc, antiferromagnetic in rVV10, unlike the real metal), ferromagnetic bcc Fe (space group Im-3m), α-rhombohedral B (space group R-3m) and O₂ molecules.", "Magnetism: antiferromagnetic, with no net moment. Fe spins are opposed in all of the Fe–Fe pairs at 3.24 Å and in all at 4.41 Å. Gd spins are opposed in all of the Gd–Gd pairs at 6.14 Å and in none at 7.57 Å. The spins form alternating (001) layers, 2.6 Å apart. The moments within atomic spheres, whose radii are about 0.4 of each atom's shortest bond and so grow with it, are Gd ±6.81, Fe ±3.76, O3 ±0.08 μB.", "This is the lowest state found from ten collinear starts. On the structure relaxed from parallel spins, rougher runs with fewer k-points give the states these energies in meV per Gd or Fe atom, by the share of pairs that are opposed: this order (all of Fe–Fe at 3.23 Å, all at 4.42 Å and all of Fe–Gd at 3.82 Å), −72; all of Fe–Fe at 3.23 Å, all at 4.42 Å and none of Fe–Gd at 3.82 Å, −69; all of Fe–Fe at 3.23 Å, 1/3 at 4.42 Å and 2/3 of Fe–Gd at 3.82 Å, −65; Fe opposed to Gd (none of Fe–Fe at 3.23 Å, none at 4.42 Å and all of Fe–Gd at 3.82 Å), −4.4; parallel, 0. With each relaxed and with the full k-points, this state lies 72 meV per Gd or Fe atom below parallel spins. The list leaves out further states, from −57 up.", "Band gap (rVV10): 0.93 eV, indirect. The least direct gap is 0.96 eV. That is in the zone of the magnetic cell, which is twice as large as the crystal's primitive cell and folds its bands."]}, "run_times": {"this_calculation": ["VASP, rVV10 single point, 15 runs (spin-polarised): from 85 s (20 atoms, 54 k-points, light settings) to 60 min (40 atoms, 32 k-points, light settings) on 32 vCPUs, summing to 4.5 h.", "The learned potential PET-OMat, finite-difference Hessian to precondition DFT's relaxation, 2 runs: 10 s (40 atoms) and 11 s (20 atoms) on 4 vCPUs (AMD EPYC).", "VASP, rVV10 relaxation, 2 runs (spin-polarised, 4 steps): 18 min (20 atoms, 54 k-points) and 45 min (40 atoms, 3×3×3 k-mesh) on 32 vCPUs (Intel Xeon).", "VASP, rVV10 single point with band energies (40 atoms, 50 k-points, bands at 110 k-points, spin-polarised): 2.6 h on 32 vCPUs (AMD EPYC).", "Together these used 260 vCPU-hours."]}}